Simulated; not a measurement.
{"material": "In₀.₁₂₅Ga₀.₈₇₅As/Ge on GaAs(110)", "family": "junctions between semiconductors of different families", "design": {"substrate": "GaAs", "face": "110", "first": "In0.125Ga0.875As", "second": "Ge"}, "junction": "In₀.₁₂₅Ga₀.₈₇₅As/Ge on GaAs(110)", "substrate": "GaAs", "face": "110", "method": "VASP. Each layer is strained to the substrate's lattice and relaxed in r²SCAN+rVV10. Its band edges are HSE06's, plus the shift that spin–orbit coupling gives the valence edge in r²SCAN. A superlattice of the two, relaxed in r²SCAN, lines them up. An alloy's conduction edge is the centre of its lowest unfolded valley. Its valence edge comes from the centre of its cell's three top levels, split again by the standard three-band formula, with its parents' calculated splitting under this strain and the cell's own strength of spin–orbit coupling.", "check_against_measurements": {"summary": "Against 14 measured junctions between families, the barrier for holes missed by 0.38 eV on average and by up to 0.75. Ten have germanium or its tin alloy as one side, six of them from one laboratory, and all ten steps came out too large in size. Only two join a III–V to a II–VI, and both came out about 0.2 eV too small. The other two, with silicon and copper chloride, came out 0.6 eV too small, and silicon-rich layers were left out of these rules after that was seen. Ten were measured on (001), where the offset depends on the interface's make-up, and all were calculated on (110). Barriers for electrons missed by 0.34 on average, their changes were no better than predicting none, and the gaps weren't scored.", "properties": {"barrier for holes": {"bar": "missed, with values 0.38 eV off on average against a bar of 0.34, though its error in a change is 0.17 where predicting no change has 0.49", "least_change_taken_as_resolved": "0.65 eV"}}, "failed": {"barrier for electrons": "an error in a change of 0.34 eV, against a bar of 0.17 and 0.33 for predicting no change"}}, "limits": "The atoms are at rest and the interfaces abrupt. Each layer is taken as coherent and uniform, whether or not it could be grown so. This method's gaps are mostly too small, by up to about 0.3 eV in cubic III–V compounds, 0.5 in cubic II–VI ones and 0.9 in ZnO, so it can close a narrow gap that is really open. Real interfaces between families mix and dope each other, which is left out. Against the centre of the top levels in cells of 256 atoms, in r²SCAN without spin–orbit coupling, an alloy's valence edge was mostly within 0.04 eV, but up to 0.12 too low in alloys of very unlike anions, whose highest, partly localised level lay up to 0.18 above it. The small cell also mixes the valleys, so the conduction edge can lie 0.3 eV above the cell's lowest level, and is then uncertain by about 0.1.", "definition": "A barrier is the step in energy that a carrier meets in passing from the first layer into the second, as the mean of the superlattice's two interfaces. For electrons it is the second layer's conduction edge less the first's, and for holes the first layer's valence edge less the second's.", "barriers_eV": {"HSE06": {"electrons": 0.102, "holes": -0.502}, "HSE06 with spin–orbit coupling": {"electrons": 0.102, "holes": -0.499}}, "alignment_as_calculated": "of type II, with electrons in the first layer and holes in the second, whose edges lie 0.61 eV apart (within the method's error of touching), though its smaller barrier is near enough to zero for the method's error to change the type", "first_layer": {"material": "In0.125Ga0.875As", "cell": "one special quasirandom structure of 32 atoms", "unstrained_a_by_Vegards_law_A": 5.705, "mean_strain_in_plane_percent": -0.95, "strain_along_growth_axis_percent": 0.61, "mean_tensile_stress_in_plane_GPa": -1.5, "mean_bond_lengths_A": {"Ga–As": 2.444, "In–As": 2.575}, "band_gap_eV": {"HSE06": 1.206, "HSE06 with spin–orbit coupling": 1.108}, "HSE06_valleys_above_conduction_edge_eV": {"Γ": [0.0], "L": [0.54, 0.55, 0.38, 0.38], "Δ": [0.77, 0.77, 0.66], "X": [0.79, 0.79, 0.67]}, "splitting_of_top_two_valence_bands_from_its_parents_under_this_strain_eV": 0.068, "small_cells_own_highest_level_above_the_valence_edge_eV": -0.001, "structure_before_relaxing": {"cell_A": [[7.992, 0.0, 0.0], [0.0, 11.302, 0.0], [0.0, 0.0, 8.114]], "symbols": ["In", "As", "Ga", "As", "Ga", "As", "In", "As", "Ga", "As", "Ga", "As", "Ga", "As", "Ga", "As", "Ga", "As", "Ga", "As", "Ga", "As", "Ga", "As", "Ga", "As", "Ga", "As", "Ga", "As", "Ga", "As"], "positions_A": [[0.0, 0.0, 1.014], [0.0, 1.413, 3.043], [1.998, 2.826, 3.043], [1.998, 4.238, 1.014], [0.0, 0.0, 5.071], [0.0, 1.413, 7.1], [1.998, 2.826, 7.1], [1.998, 4.238, 5.071], [0.0, 5.651, 1.014], [0.0, 7.064, 3.043], [1.998, 8.476, 3.043], [1.998, 9.889, 1.014], [0.0, 5.651, 5.071], [0.0, 7.064, 7.1], [1.998, 8.476, 7.1], [1.998, 9.889, 5.071], [3.996, 0.0, 1.014], [3.996, 1.413, 3.043], [5.994, 2.826, 3.043], [5.994, 4.238, 1.014], [3.996, 0.0, 5.071], [3.996, 1.413, 7.1], [5.994, 2.826, 7.1], [5.994, 4.238, 5.071], [3.996, 5.651, 1.014], [3.996, 7.064, 3.043], [5.994, 8.476, 3.043], [5.994, 9.889, 1.014], [3.996, 5.651, 5.071], [3.996, 7.064, 7.1], [5.994, 8.476, 7.1], [5.994, 9.889, 5.071]]}, "structure_after_relaxing": {"cell_A": [[7.992, 0.0, 0.0], [0.0, 11.302, 0.0], [0.0, 0.0, 8.117]], "symbols": ["In", "As", "Ga", "As", "Ga", "As", "In", "As", "Ga", "As", "Ga", "As", "Ga", "As", "Ga", "As", "Ga", "As", "Ga", "As", "Ga", "As", "Ga", "As", "Ga", "As", "Ga", "As", "Ga", "As", "Ga", "As"], "positions_A": [[-0.012, -0.008, 1.033], [0.003, 1.493, 3.138], [2.017, 2.861, 3.064], [1.999, 4.315, 1.109], [-0.014, -0.017, 5.052], [-0.09, 1.408, 7.005], [2.02, 2.861, 7.091], [2.007, 4.34, 4.984], [-0.017, 5.681, 1.031], [-0.013, 7.081, 3.044], [2.013, 8.458, 3.06], [2.085, 9.799, 1.015], [-0.021, 5.684, 5.057], [-0.0, 7.056, 7.102], [2.012, 8.456, 7.086], [1.997, 9.88, 5.072], [4.012, -0.028, 1.034], [3.997, 1.406, 3.045], [5.977, 2.857, 3.061], [5.993, 4.232, 1.013], [4.01, -0.021, 5.058], [4.085, 1.319, 7.107], [5.972, 2.851, 7.085], [5.976, 4.258, 5.074], [4.013, 5.68, 1.033], [4.011, 7.06, 3.058], [5.981, 8.46, 3.057], [5.909, 9.776, 1.022], [4.01, 5.685, 5.059], [3.996, 7.034, 7.091], [5.98, 8.453, 7.083], [5.995, 9.858, 5.057]]}}, "second_layer": {"material": "Ge", "cell": "four atoms", "unstrained_a_by_Vegards_law_A": 5.65, "mean_strain_in_plane_percent": 0.02, "strain_along_growth_axis_percent": 0.04, "mean_tensile_stress_in_plane_GPa": -0.0, "mean_bond_lengths_A": {"Ge–Ge": 2.447}, "band_gap_eV": {"HSE06": 0.806, "HSE06 with spin–orbit coupling": 0.711}, "HSE06_valleys_above_conduction_edge_eV": {"L": [0.0, 0.0, -0.0, -0.0], "Γ": [0.08], "Δ": [0.24, 0.24, 0.24], "X": [0.44, 0.44, 0.44]}, "r2SCAN_splitting_of_top_two_valence_bands_eV": 0.002, "structure_before_relaxing": {"cell_A": [[3.996, 0.0, 0.0], [0.0, 5.651, 0.0], [0.0, 0.0, 3.995]], "symbols": ["Ge", "Ge", "Ge", "Ge"], "positions_A": [[0.0, 0.0, 0.999], [0.0, 1.413, 2.996], [1.998, 2.826, 2.996], [1.998, 4.238, 0.999]]}, "structure_after_relaxing": {"cell_A": [[3.996, 0.0, 0.0], [0.0, 5.651, 0.0], [0.0, 0.0, 3.997]], "symbols": ["Ge", "Ge", "Ge", "Ge"], "positions_A": [[0.0, 0.0, 0.999], [-0.0, 1.413, 2.998], [1.998, 2.826, 2.998], [1.998, 4.238, 0.999]]}}, "superlattice_before_relaxing": {"cell_A": [[7.992, 0.0, 0.0], [0.0, 11.302, 0.0], [0.0, 0.0, 32.222]], "symbols": ["In", "As", "Ga", "As", "Ga", "As", "In", "As", "Ga", "As", "Ga", "As", "Ga", "As", "Ga", "As", "Ga", "As", "Ga", "As", "Ga", "As", "Ga", "As", "Ga", "As", "Ga", "As", "Ga", "As", "Ga", "As", "In", "As", "Ga", "As", "Ga", "As", "In", "As", "Ga", "As", "Ga", "As", "Ga", "As", "Ga", "As", "Ga", "As", "Ga", "As", "Ga", "As", "Ga", "As", "Ga", "As", "Ga", "As", "Ga", "As", "Ga", "As", "Ge", "Ge", "Ge", "Ge", "Ge", "Ge", "Ge", "Ge", "Ge", "Ge", "Ge", "Ge", "Ge", "Ge", "Ge", "Ge", "Ge", "Ge", "Ge", "Ge", "Ge", "Ge", "Ge", "Ge", "Ge", "Ge", "Ge", "Ge", "Ge", "Ge", "Ge", "Ge", "Ge", "Ge", "Ge", "Ge", "Ge", "Ge", "Ge", "Ge", "Ge", "Ge", "Ge", "Ge", "Ge", "Ge", "Ge", "Ge", "Ge", "Ge", "Ge", "Ge", "Ge", "Ge", "Ge", "Ge", "Ge", "Ge", "Ge", "Ge", "Ge", "Ge", "Ge", "Ge"], "positions_A": [[7.98, 11.294, 1.033], [0.003, 1.493, 3.138], [2.017, 2.861, 3.064], [1.999, 4.315, 1.109], [7.978, 11.285, 5.052], [7.901, 1.408, 7.005], [2.02, 2.861, 7.091], [2.007, 4.34, 4.984], [7.974, 5.681, 1.031], [7.978, 7.081, 3.044], [2.013, 8.458, 3.06], [2.085, 9.799, 1.015], [7.971, 5.684, 5.057], [7.991, 7.056, 7.102], [2.012, 8.456, 7.086], [1.997, 9.88, 5.072], [4.012, 11.274, 1.034], [3.997, 1.406, 3.045], [5.977, 2.857, 3.061], [5.993, 4.232, 1.013], [4.01, 11.281, 5.058], [4.085, 1.319, 7.107], [5.972, 2.851, 7.085], [5.976, 4.258, 5.074], [4.013, 5.68, 1.033], [4.011, 7.06, 3.058], [5.981, 8.46, 3.057], [5.909, 9.776, 1.022], [4.01, 5.685, 5.059], [3.996, 7.034, 7.091], [5.98, 8.453, 7.083], [5.995, 9.858, 5.057], [7.98, 11.294, 9.151], [0.003, 1.493, 11.255], [2.017, 2.861, 11.181], [1.999, 4.315, 9.227], [7.978, 11.285, 13.169], [7.901, 1.408, 15.122], [2.02, 2.861, 15.208], [2.007, 4.34, 13.101], [7.974, 5.681, 9.149], [7.978, 7.081, 11.162], [2.013, 8.458, 11.177], [2.085, 9.799, 9.132], [7.971, 5.684, 13.175], [7.991, 7.056, 15.22], [2.012, 8.456, 15.203], [1.997, 9.88, 13.189], [4.012, 11.274, 9.151], [3.997, 1.406, 11.162], [5.977, 2.857, 11.178], [5.993, 4.232, 9.131], [4.01, 11.281, 13.175], [4.085, 1.319, 15.224], [5.972, 2.851, 15.202], [5.976, 4.258, 13.191], [4.013, 5.68, 9.15], [4.011, 7.06, 11.175], [5.981, 8.46, 11.175], [5.909, 9.776, 9.139], [4.01, 5.685, 13.176], [3.996, 7.034, 15.208], [5.98, 8.453, 15.2], [5.995, 9.858, 13.174], [0.0, 0.0, 17.234], [0.0, 1.413, 19.232], [1.998, 2.826, 19.232], [1.998, 4.238, 17.234], [0.0, 0.0, 21.231], [0.0, 1.413, 23.229], [1.998, 2.826, 23.229], [1.998, 4.238, 21.231], [0.0, 0.0, 25.227], [0.0, 1.413, 27.226], [1.998, 2.826, 27.226], [1.998, 4.238, 25.227], [0.0, 0.0, 29.224], [0.0, 1.413, 31.223], [1.998, 2.826, 31.223], [1.998, 4.238, 29.224], [0.0, 5.651, 17.234], [0.0, 7.064, 19.232], [1.998, 8.477, 19.232], [1.998, 9.889, 17.234], [0.0, 5.651, 21.231], [0.0, 7.064, 23.229], [1.998, 8.477, 23.229], [1.998, 9.889, 21.231], [0.0, 5.651, 25.227], [0.0, 7.064, 27.226], [1.998, 8.477, 27.226], [1.998, 9.889, 25.227], [0.0, 5.651, 29.224], [0.0, 7.064, 31.223], [1.998, 8.477, 31.223], [1.998, 9.889, 29.224], [3.996, 0.0, 17.234], [3.996, 1.413, 19.232], [5.994, 2.826, 19.232], [5.994, 4.238, 17.234], [3.996, 0.0, 21.231], [3.996, 1.413, 23.229], [5.994, 2.826, 23.229], [5.994, 4.238, 21.231], [3.996, 0.0, 25.227], [3.996, 1.413, 27.226], [5.994, 2.826, 27.226], [5.994, 4.238, 25.227], [3.996, 0.0, 29.224], [3.996, 1.413, 31.223], [5.994, 2.826, 31.223], [5.994, 4.238, 29.224], [3.996, 5.651, 17.234], [3.996, 7.064, 19.232], [5.994, 8.477, 19.232], [5.994, 9.889, 17.234], [3.996, 5.651, 21.231], [3.996, 7.064, 23.229], [5.994, 8.477, 23.229], [5.994, 9.889, 21.231], [3.996, 5.651, 25.227], [3.996, 7.064, 27.226], [5.994, 8.477, 27.226], [5.994, 9.889, 25.227], [3.996, 5.651, 29.224], [3.996, 7.064, 31.223], [5.994, 8.477, 31.223], [5.994, 9.889, 29.224]]}, "superlattice_after_relaxing": {"cell_A": [[7.992, 0.0, 0.0], [0.0, 11.302, 0.0], [0.0, 0.0, 32.222]], "symbols": ["In", "As", "Ga", "As", "Ga", "As", "In", "As", "Ga", "As", "Ga", "As", "Ga", "As", "Ga", "As", "Ga", "As", "Ga", "As", "Ga", "As", "Ga", "As", "Ga", "As", "Ga", "As", "Ga", "As", "Ga", "As", "In", "As", "Ga", "As", "Ga", "As", "In", "As", "Ga", "As", "Ga", "As", "Ga", "As", "Ga", "As", "Ga", "As", "Ga", "As", "Ga", "As", "Ga", "As", "Ga", "As", "Ga", "As", "Ga", "As", "Ga", "As", "Ge", "Ge", "Ge", "Ge", "Ge", "Ge", "Ge", "Ge", "Ge", "Ge", "Ge", "Ge", "Ge", "Ge", "Ge", "Ge", "Ge", "Ge", "Ge", "Ge", "Ge", "Ge", "Ge", "Ge", "Ge", "Ge", "Ge", "Ge", "Ge", "Ge", "Ge", "Ge", "Ge", "Ge", "Ge", "Ge", "Ge", "Ge", "Ge", "Ge", "Ge", "Ge", "Ge", "Ge", "Ge", "Ge", "Ge", "Ge", "Ge", "Ge", "Ge", "Ge", "Ge", "Ge", "Ge", "Ge", "Ge", "Ge", "Ge", "Ge", "Ge", "Ge", "Ge", "Ge"], "positions_A": [[7.994, 11.303, 0.991], [-0.001, 1.397, 3.169], [2.013, 2.757, 3.034], [1.996, 4.185, 1.032], [7.974, 11.19, 5.075], [7.9, 1.315, 7.026], [2.019, 2.774, 7.057], [2.005, 4.261, 4.944], [7.992, 5.624, 1.014], [7.984, 6.984, 3.055], [2.013, 8.363, 3.075], [2.082, 9.767, 1.066], [7.97, 5.602, 5.069], [7.993, 6.971, 7.109], [2.01, 8.373, 7.086], [1.998, 9.794, 5.077], [3.992, 11.28, 1.015], [3.995, 1.317, 3.079], [5.976, 2.758, 3.082], [5.994, 4.188, 1.065], [4.011, 11.19, 5.075], [4.085, 1.234, 7.111], [5.973, 2.761, 7.083], [5.976, 4.176, 5.08], [3.995, 5.62, 1.004], [4.004, 6.961, 3.061], [5.98, 8.368, 3.041], [5.909, 9.778, 1.048], [4.01, 5.604, 5.069], [3.993, 6.949, 7.102], [5.98, 8.366, 7.079], [5.992, 9.762, 5.05], [7.98, 11.216, 9.185], [0.002, 1.419, 11.295], [2.02, 2.781, 11.165], [1.997, 4.221, 9.202], [7.978, 11.188, 13.198], [7.906, 1.279, 15.202], [1.998, 2.809, 15.248], [2.007, 4.24, 13.098], [7.976, 5.59, 9.146], [7.98, 6.992, 11.155], [2.015, 8.367, 11.156], [2.084, 9.717, 9.125], [7.976, 5.587, 13.162], [7.993, 7.023, 15.172], [1.996, 8.464, 15.216], [1.999, 9.795, 13.15], [4.011, 11.19, 9.151], [3.999, 1.328, 11.153], [5.977, 2.779, 11.165], [5.994, 4.146, 9.121], [4.012, 11.188, 13.149], [4.082, 1.28, 15.166], [5.994, 2.792, 15.227], [5.985, 4.16, 13.184], [4.011, 5.587, 9.153], [4.011, 6.963, 11.182], [5.981, 8.368, 11.155], [5.909, 9.694, 9.13], [4.013, 5.592, 13.195], [3.995, 7.035, 15.189], [5.997, 8.46, 15.225], [5.995, 9.77, 13.143], [-0.017, 0.0, 17.274], [-0.001, 1.507, 19.212], [1.999, 2.922, 19.261], [1.999, 4.353, 17.296], [0.004, 0.094, 21.214], [0.002, 1.504, 23.213], [1.999, 2.915, 23.256], [1.999, 4.316, 21.262], [-0.0, 0.086, 25.201], [0.0, 1.489, 27.196], [1.996, 2.906, 27.24], [1.999, 4.328, 25.248], [-0.001, 0.093, 29.197], [0.001, 1.53, 31.156], [2.019, 2.886, 31.176], [2.007, 4.346, 29.219], [-0.021, 5.711, 17.257], [-0.009, 7.165, 19.229], [1.999, 8.568, 19.223], [1.996, 9.913, 17.181], [0.002, 5.731, 21.219], [-0.0, 7.148, 23.221], [1.999, 8.563, 23.23], [1.998, 9.975, 21.228], [-0.0, 5.74, 25.228], [-0.001, 7.151, 27.229], [1.994, 8.57, 27.242], [1.997, 9.976, 25.233], [-0.001, 5.746, 29.233], [-0.001, 7.086, 31.28], [2.014, 8.476, 31.209], [1.998, 9.978, 29.256], [4.012, -0.001, 17.251], [3.997, 1.503, 19.202], [5.993, 2.921, 19.221], [5.993, 4.267, 17.179], [3.993, 0.093, 21.215], [3.995, 1.501, 23.223], [5.993, 2.914, 23.234], [5.993, 4.32, 21.23], [3.997, 0.085, 25.223], [3.996, 1.493, 27.228], [5.996, 2.905, 27.239], [5.993, 4.325, 25.238], [3.996, 0.091, 29.238], [3.994, 1.442, 31.276], [5.972, 2.885, 31.197], [5.984, 4.342, 29.228], [4.016, 5.713, 17.264], [4.005, 7.166, 19.233], [5.994, 8.572, 19.263], [5.996, 9.881, 17.213], [3.994, 5.731, 21.219], [3.997, 7.149, 23.216], [5.994, 8.565, 23.237], [5.995, 9.989, 21.247], [3.997, 5.742, 25.221], [3.997, 7.166, 27.21], [5.997, 8.57, 27.242], [5.996, 9.976, 25.237], [3.996, 5.751, 29.193], [3.997, 7.054, 31.248], [5.978, 8.477, 31.201], [5.993, 9.978, 29.252]]}, "run_times": ["r²SCAN+rVV10 relaxation of a strained layer in VASP, 2 runs (4 to 32 atoms): 121 to 1,317 s each on 16 vCPUs (AMD EPYC).", "r²SCAN and HSE06 levels of a strained layer in VASP, 2 runs (4 to 32 atoms): 413 to 2,200 s each on 16 vCPUs (AMD EPYC).", "r²SCAN levels of a strained layer, without and with spin–orbit coupling, in VASP, 2 runs (4 to 32 atoms): 45 to 812 s each on 16 vCPUs (AMD EPYC).", "r²SCAN relaxation of the superlattice in VASP (128 atoms): 1,839 s on 60 vCPUs (Intel Xeon)."]}